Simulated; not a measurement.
{"what": "Modifying a surface, as before an etch: added Br, on bare CoSi₂(111), ending in a Si–Co–Si trilayer", "coverage": "9 Br atoms in the cell, which is 8.2 per nm², or 1 for each (1×1) cell of the unreconstructed face", "series": "The coverage changes, through 1, 4, 9, 14 and 18 in the cell.", "method": "Plane-wave PAW DFT in our DFT code, with a smooth cutoff centred on 570 eV, a shifted 3×3 mesh, a dipole correction, and Gaussian smearing of 0.2 eV, extrapolated to zero. Slabs and gases were relaxed in r²SCAN+rVV10. RPBE and rev-vdW-DF2 are single points on the r²SCAN+rVV10 structures and lattice, and of those only rev-vdW-DF2 has dispersion. The cell keeps the untreated lattice, so a modified layer can be strained. Energies have no zero-point, thermal or spin–orbit terms, and none is a barrier. Each slab's energy had a search for lower electronic states, spin-polarised ones included. Each gas is the lowest of a few shapes, in each functional's own lowest spin, which needn't be the measured ground state.", "starting_surface": "Co₂₇Si₅₄, over 109.8 Å². The slab was cut from the bulk crystal, with 3 Si–Co–Si trilayers. The lowest is held at the bulk's places.", "search": "Basin hopping with short anneals, on the learned potentials PET-MAD-XS and PET-MAD-S (1.6), which have no spin, tried 15,736 structures, with the added atoms on the surface, in its bonds and beneath it. The lowest structures at a neighbouring coverage (after a further search) and with other added elements were also tried here, first on a learned potential. The surface's own atoms could move, but none was added or lost. A structure didn't count if a molecule had come off, if two like added atoms had bonded, if one lay among the held atoms, or if it stood over 6 Å above the starting top. DFT calculated 16 of them and relaxed 3, with PET-MAD-S choosing the optimiser's steps. DFT ranked them without spin, apart from the few that had a search for lower states. The lowest in this cell needn't be the real surface's form, nor one that it can reach.", "known_errors": "This surface's values haven't been checked against measurements. On elemental metals, r²SCAN+rVV10 overbound 14 measured adatoms by a mean 12% of their bonds (0.41 eV), and RPBE erred by 5%. Against nine measured enthalpies of reactions among main-group gases, the bare electronic energies were off by a mean 2% (0.16 eV) in r²SCAN+rVV10, 8% in RPBE, 5% in rev-vdW-DF2 and 2% in HSE06. Against four of tungsten's fluorides, which also lack spin–orbit coupling, r²SCAN+rVV10 overbound by a mean 7% (0.9 eV). Removal energies haven't been checked against measurements, and aren't etch rates. They can jump by several eV between coverages, with how well the hole heals. Of about 1,600 whose remaining atoms another calculation also reached, a fifth were over 10% lower with the rest in its lowest known form. RPBE's removal energies can be far below the others'. In one test each on Si, TiN and HfO₂, relaxing the slabs in RPBE at its own volume raised them by 1, 5 and 19% (up to 0.65 eV), which closed under a fifth of that difference. A second search, twice as hard and from another seed, ended over 0.05 eV a cell above or below the first in 3 of 78 plain overlayers, and in 33 of 76 rebuilt layers. Those 33 differed by a median 3% of the mean reaction energy (0.04 eV), and four by over 10%. On the same structures and one k-point, VASP differed from our DFT code by a mean 0.7% in both 173 reaction energies (0.01 eV) and 100 removal energies (0.03 eV). ", "lowest_structure_in_r²SCAN+rVV10": "The added atoms lie on the surface, and break none of its back bonds.", "reaction_energies_eV (negative is downhill)": [{"reaction": "1/2 Br₂(g) → Br(surface)", "mean_from_the_starting_surface": {"r²SCAN+rVV10": -1.96, "RPBE": -1.21, "rev-vdW-DF2": -1.68}, "methods_on_its_sign": "they agree", "mean_from_4_to_9_in_the_cell": {"r²SCAN+rVV10": -2.01, "RPBE": -1.23, "rev-vdW-DF2": -1.73}}, {"reaction": "Br(g) → Br(surface)", "mean_from_the_starting_surface": {"r²SCAN+rVV10": -3.13, "RPBE": -2.32, "rev-vdW-DF2": -2.93}, "methods_on_its_sign": "they agree"}, {"reaction": "HBr(g) → Br(surface) + 1/2 H₂(g)", "mean_from_the_starting_surface": {"r²SCAN+rVV10": -1.44, "RPBE": -0.73, "rev-vdW-DF2": -1.24}, "methods_on_its_sign": "they agree"}], "taking_off_an_atom": {"about": "The energy to take one atom of the surface into the gas, alone or with ligands from within 5 Å. PET-MAD-S ranked up to 12 unlike atoms that have enough within that reach, mostly with only their own and the nearest others, and DFT relaxed what the easiest of those left behind. That had no further search, so each value is an upper bound on its reaction's energy in this cell. A lone atom was taken from a modified site. Bonds and moves are net changes, since a like atom can drop into the hole. Only these products were tried.", "from_this_surface": [{"leaves_as": "CoBr₃(g)", "its_unpaired_electrons_in_r²SCAN+rVV10": 4, "energy_eV": {"r²SCAN+rVV10": 6.59, "RPBE": 4.18, "rev-vdW-DF2": 6.31}, "methods_on_the_sign": "they agree", "bonds_cut": {"Si–Br": 3, "Co–Si": 7}, "its_ligands": "It had none of its 3 ligands, and took 3 from other atoms.", "atoms_tried": 1, "largest_move_of_the_rest_Å": 0.99}, {"leaves_as": "SiBr₄(g)", "its_unpaired_electrons_in_r²SCAN+rVV10": 0, "energy_eV": {"r²SCAN+rVV10": 4.24, "RPBE": 1.04, "rev-vdW-DF2": 3.46}, "methods_on_the_sign": "they agree", "bonds_cut": {"Si–Si": 3, "Co–Si": 3, "Si–Br": 3}, "net_bonds_gained_by_the_rest": {"Co–Br": 2}, "its_ligands": "It had 1 of its 4 ligands, and took 3 from other atoms.", "atoms_tried": 1, "largest_move_of_the_rest_Å": 1.71}], "from_the_starting_surface": [{"leaves_as": "Co(g)", "its_unpaired_electrons_in_r²SCAN+rVV10": 3, "energy_eV": {"r²SCAN+rVV10": 6.18, "RPBE": 5.77, "rev-vdW-DF2": 6.63}, "methods_on_the_sign": "they agree", "bonds_cut": {"Co–Si": 7}, "atoms_tried": 1, "largest_move_of_the_rest_Å": 0.15}]}, "the_modified_layer": {"about": "All in r²SCAN+rVV10, as means over each group. For the surface's own atoms, two numbers are the values before and after the modification. Bonds are judged by distance. A back bond joins two of the starting surface's atoms, other than H and terminal groups, and counts as broken once it's 25% longer or another atom has gone into it. ICOHP (more negative for a stronger covalent bond, and not a bond energy) and the bond order ICOBI come from our DFT code's own, still provisional projection, and compare only between bonds of the same elements. Bader's charges are left out where their basins are in doubt. Löwdin's depend on the projection, and show only trends.", "added_atoms": [{"atoms": "9 Br, bonded to 1 Si", "height_over_those_Å": 2.21, "Bader_charge_e": -0.66, "Löwdin_charge_e": -0.11, "Br–Si": {"length_Å": 2.209, "ICOHP_eV": -6.5, "ICOBI": 0.91}}], "lowest_and_highest_added_atom_over_the_starting_top_Å": [2.06, 2.06], "mean_distance_to_the_nearest_like_added_atom_Å": {"Br": 3.75}, "the_surface's_atoms": [{"atoms": "9 Si, bonded to 1 Br of the added atoms", "rise_Å": -0.14, "Bader_charge_e": [0.41, 0.91], "change_of_Löwdin_charge_e": 0.29, "back_bonds_an_atom": {"before": 3.0, "kept": 3.0, "new": {"Si": 3.0}}, "kept_back_bonds": {"to": "Co", "length_Å": [2.264, 2.388], "ICOHP_eV": [-2.43, -1.72], "ICOBI": [0.438, 0.318]}}], "broken_back_bonds_in_the_cell": 0}, "levels_eV": {"work_function_before_and_after": {"r²SCAN+rVV10": [5.33, 5.58], "RPBE": [5.05, 5.25], "rev-vdW-DF2": [5.3, 5.51]}, "its_change": {"r²SCAN+rVV10": 0.24, "RPBE": 0.2, "rev-vdW-DF2": 0.21}}, "other_structures": {"others_that_r²SCAN+rVV10_relaxed_to_within_0.01_to_0.2_eV_a_cell": 0, "some_with_other_sites_or_bonds (which needn't be the next lowest)": [{"r²SCAN+rVV10_energy_above_this_one_eV_a_cell": 1.99, "added_atoms": "6 Br bonded to 1 Si; 2 Br bonded to 2 Si; 1 Br bonded to 3 Co. Broken bonds of the surface's own: 3. New ones: 1."}]}, "structure": {"about": "Relaxed in r²SCAN+rVV10, in Cartesian Å, and without its 36 deepest atoms.", "cell": [[11.259, 0.0, 0.0], [-5.629, 9.75, 0.0], [0.0, 0.0, 27.0]], "added": ["Br 2.59 5.82 11.65", "Br 4.46 9.07 11.65", "Br 8.21 2.57 11.65", "Br 6.34 5.82 11.65", "Br -1.17 5.82 11.65", "Br 4.46 2.57 11.65", "Br 0.71 9.07 11.65", "Br -3.04 9.07 11.65", "Br 0.71 2.57 11.65"], "others": ["Si 8.28 2.61 9.45", "Si 0.78 9.11 9.45", "Si 4.53 2.61 9.45", "Si 2.65 5.86 9.45", "Si 6.41 5.86 9.45", "Si 4.53 9.11 9.45", "Si 0.78 2.61 9.45", "Si -1.10 5.86 9.45", "Si -2.98 9.11 9.45", "Co 0.77 6.94 8.44", "Co 4.52 0.44 8.44", "Co 2.64 3.69 8.44", "Co 6.40 3.69 8.44", "Co 4.52 6.94 8.44", "Co 8.27 0.44 8.44", "Co -1.11 3.69 8.44", "Co -2.98 6.94 8.44", "Co 0.77 0.44 8.44", "Si 2.63 8.01 8.15", "Si 6.38 1.51 8.15", "Si 4.50 4.76 8.15", "Si 8.26 4.76 8.15", "Si 6.38 8.01 8.15", "Si 10.13 1.51 8.15", "Si 2.63 1.51 8.15", "Si 0.75 4.76 8.15", "Si -1.12 8.01 8.15", "Si -1.88 9.74 6.41", "Si 1.87 3.24 6.41", "Si 0.00 6.49 6.41", "Si 3.75 6.49 6.41", "Si 1.87 9.74 6.41", "Si 5.63 3.24 6.41", "Si 9.38 3.24 6.41", "Si 7.50 6.49 6.41", "Si 5.63 9.74 6.41", "Co -1.89 7.57 5.89", "Co 1.86 1.07 5.89", "Co -0.02 4.32 5.89", "Co 3.74 4.32 5.89", "Co 1.86 7.57 5.89", "Co 5.61 1.07 5.89", "Co 9.36 1.07 5.89", "Co 7.49 4.32 5.89", "Co 5.61 7.57 5.89"]}, "run_times": ["r²SCAN+rVV10 relaxation of the starting surface in our DFT code, with other functionals' single points (81 atoms): 1,165 s on 16 vCPUs (AMD EPYC).", "r²SCAN+rVV10 relaxations of a gas in our DFT code, with other functionals' single points, 7 runs (1 to 5 atoms): 29 to 4,945 s each on 8 vCPUs (AMD EPYC, Intel Xeon).", "relaxations with the treatment undone, on the learned potential PET-MAD-S (1.6): 31 s on 32 vCPUs (AMD EPYC).", "r²SCAN+rVV10 relaxations of the surfaces that products leave behind, in our DFT code, with other functionals' single points, 2 runs (80 to 85 atoms): 651 to 2,438 s each on 32 vCPUs (AMD EPYC, Intel Xeon).", "basin hopping on the learned potentials PET-MAD-XS and PET-MAD-S (1.6), 3 runs (90 atoms): 1,153 to 1,926 s each on 16 vCPUs (AMD EPYC).", "r²SCAN+rVV10 relaxations of a coverage's candidates in our DFT code, with other functionals' single points (90 atoms): 1,709 s on 32 vCPUs (AMD EPYC).", "relaxations with a learned potential, and not DFT (90 atoms): 3 s on one shared H100."]}